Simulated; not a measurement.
{"what": "Modifying a surface, as before an etch: added HCl, on Si(111), with one H on each top Si atom", "coverage": "2 HCl molecules in the cell, which is 1.7 per nm², or 2/9 for each (1×1) cell of the unreconstructed face", "series": "The coverage changes, through 1, 2, 3, 4 and 6 in the cell.", "method": "Plane-wave PAW DFT in our DFT code, with a smooth cutoff centred on 570 eV, a Γ-centred 3×3 mesh, a dipole correction, and Gaussian smearing of 0.02 eV, extrapolated to zero. Slabs and gases were relaxed in r²SCAN+rVV10. RPBE, rev-vdW-DF2 and HSE06 are single points on the r²SCAN+rVV10 structures and lattice, and of those only rev-vdW-DF2 has dispersion. The cell keeps the untreated lattice, so a modified layer can be strained. Energies have no zero-point, thermal or spin–orbit terms, and none is a barrier. Each slab's energy had a search for lower electronic states, spin-polarised ones included (a lighter one in HSE06). Each gas is the lowest of a few shapes, in each functional's own lowest spin, which needn't be the measured ground state.", "starting_surface": "H₁₈Si₅₄, over 115.2 Å². The slab was cut from the bulk crystal, with 3 bilayers and an H-capped back. The lowest bilayer and its H are held.", "search": "Basin hopping with short anneals, on the learned potentials PET-MAD-XS and PET-MAD-S (1.6), which have no spin, tried 3,725 structures, with the added atoms on the surface, in its bonds and beneath it. From the lowest, 200 more were tried on another learned potential. In at least one round the lowest there didn't count, as part of its layer had come off or stood too high. The lowest structures on like materials, at a neighbouring coverage (after a further search) and with other added elements were also tried here, first on a learned potential. The structure shown was missed by this coverage's own search, and made from the lowest with another element in the added one's place. The surface's own atoms could move, but none was added or lost. A structure didn't count if a molecule had come off (but for a hydride that hydrogen bonds hold), if two like added atoms had bonded, if one lay among the held atoms, or if it stood over 6 Å above the starting top. DFT calculated 21 of them and relaxed 19, with PET-MAD-S choosing the optimiser's steps. The lowest in this cell needn't be the real surface's form, nor one that it can reach.", "known_errors": "This kind's check against measurements passed for structures, and missed for energies and levels. In r²SCAN+rVV10, 25 bond lengths of adatoms on metals, Si and Ge were off by a mean 1.3% (0.03 Å), and the commonest site was right in all 30 layers, though for I on Ni(100) the lowest structure was a rebuilt one, and not the measured overlayer. It overbound H, O, Cl and I on metals by a mean 12% of the bond to the free atom (0.41 eV in 14 cases, against a mark of 8%), and by 28% in the four with a halogen. On those 14, rev-vdW-DF2 erred by 12% and RPBE by 5%. They take the lowest calculated coverage, which can be below the measured one. In r²SCAN+rVV10, eight changes of a work function, ionisation energy or electron affinity were off by a mean 38% (0.51 eV, against a mark of 25%), and 11 of 12 measured signs were right. The largest error was 87% (2.6 eV), for O on diamond, where the search found a rebuilt layer that the real surface needn't have. No binding energy was checked on a semiconductor. Against nine measured enthalpies of reactions among main-group gases, the bare electronic energies were off by a mean 2% (0.16 eV) in r²SCAN+rVV10, 8% in RPBE, 5% in rev-vdW-DF2 and 2% in HSE06. Against four of tungsten's fluorides, which also lack spin–orbit coupling, r²SCAN+rVV10 overbound by a mean 7% (0.9 eV). Removal energies haven't been checked against measurements, and aren't etch rates. They can jump by several eV between coverages, with how well the hole heals. Of about 1,600 whose remaining atoms another calculation also reached, a fifth were over 10% lower with the rest in its lowest known form. RPBE's removal energies can be far below the others'. In one test each on Si, TiN and HfO₂, relaxing the slabs in RPBE at its own volume raised them by 1, 5 and 19% (up to 0.65 eV), which closed under a fifth of that difference. A second search, twice as hard and from another seed, ended over 0.05 eV a cell above or below the first in 3 of 78 plain overlayers, and in 33 of 76 rebuilt layers. Those 33 differed by a median 3% of the mean reaction energy (0.04 eV), and four by over 10%. On the same structures and one k-point, VASP differed from our DFT code by a mean 0.7% in both 173 reaction energies (0.01 eV) and 100 removal energies (0.03 eV). Lower structures can still have been missed. A rebuilt layer's shift of levels depends on the structure that its search ended in, which all the methods share. In 76 such layers a second search moved it by a mean 22% (0.24 eV) in r²SCAN+rVV10, and by up to 2 eV, with a change of sign. It moved 78 plain overlayers' shifts by a mean 4%, and seven of those by 0.05 to 0.5 eV.", "lowest_structure_in_r²SCAN+rVV10": "Back bonds broken in the cell: 3. Added atoms that lie beneath a neighbour: 0. Atoms other than H, N, O, S and halogens that lie over 1.2 Å from the starting places that they best match: 1 Si (up to 7.0 Å; 1 lifted by over 1.5 Å, and at most 2.3). Still whole: 0 of the 2 HCl. New bonds among the surface's own atoms: 1 Si–Si.", "reaction_energies_eV (negative is downhill)": [{"reaction": "HCl(g) → HCl(surface, split or whole)", "mean_from_the_starting_surface": {"r²SCAN+rVV10": -0.49, "RPBE": -0.1, "rev-vdW-DF2": -0.44, "HSE06": -0.31}, "methods_on_its_sign": "they agree", "mean_from_1_to_2_in_the_cell": {"r²SCAN+rVV10": -0.68, "RPBE": -0.23, "rev-vdW-DF2": -0.57, "HSE06": -0.57}}], "taking_off_an_atom": {"about": "The energy to take one atom of the surface into the gas, alone or with ligands from within 5 Å. PET-MAD-S ranked up to 12 unlike atoms that have enough within that reach, mostly with only their own and the nearest others, and DFT relaxed what the easiest of those left behind. That had no further search, so each value is an upper bound on its reaction's energy in this cell. A lone atom was taken from a modified site. Bonds and moves are net changes, since a like atom can drop into the hole. Only these products were tried.", "from_this_surface": [{"leaves_as": "SiHCl₂(g)", "its_unpaired_electrons_in_r²SCAN+rVV10": 1, "energy_eV": {"r²SCAN+rVV10": 2.99, "RPBE": 2.31, "rev-vdW-DF2": 3.02, "HSE06": 2.75}, "methods_on_the_sign": "they agree", "bonds_cut": {"Si–Si": 1}, "its_ligands": "It had 3 of its 3 ligands already.", "atoms_tried": 3, "largest_move_of_the_rest_Å": 0.12, "with_the_rest_in_its_lowest_known_form": {"about": "Another calculation reached a lower structure of the remaining atoms, by taking SiF off the surface with added HF (1 in the cell). Getting there from this one may take several hops, which weren't calculated.", "energy_eV": {"r²SCAN+rVV10": 2.65, "RPBE": 1.89, "rev-vdW-DF2": 2.65, "HSE06": 2.41}}}, {"leaves_as": "SiCl₂(g)", "its_unpaired_electrons_in_r²SCAN+rVV10": 0, "energy_eV": {"r²SCAN+rVV10": 1.96, "RPBE": 1.09, "rev-vdW-DF2": 1.68, "HSE06": 1.56}, "methods_on_the_sign": "they agree", "bonds_cut": {"Si–Si": 1, "Si–H": 1}, "net_bonds_gained_by_the_rest": {"Si–H": 1}, "its_ligands": "It had 2 of its 2 ligands already.", "atoms_tried": 3, "largest_move_of_the_rest_Å": 2.06}], "from_the_starting_surface": [{"leaves_as": "SiH(g)", "its_unpaired_electrons_in_r²SCAN+rVV10": 1, "energy_eV": {"r²SCAN+rVV10": 6.97, "RPBE": 5.94, "rev-vdW-DF2": 6.39, "HSE06": 6.96}, "methods_on_the_sign": "they agree", "bonds_cut": {"Si–Si": 3}, "its_ligands": "It had 1 of its 1 ligand already.", "atoms_tried": 2, "largest_move_of_the_rest_Å": 0.11, "doubts": ["Some of these results are doubtful; see the notes after them."], "notes_on_the_results": {"doubts": ["It has little or no gap in r²SCAN+rVV10, and the mesh was chosen for a slab with one."]}}]}, "the_modified_layer": {"about": "All in r²SCAN+rVV10, as means over each group. For the surface's own atoms, two numbers are the values before and after the modification. Bonds are judged by distance. A back bond joins two of the starting surface's atoms, other than H and terminal groups, and counts as broken once it's 25% longer or another atom has gone into it. ICOHP (more negative for a stronger covalent bond, and not a bond energy) and the bond order ICOBI come from our DFT code's own, still provisional projection, and compare only between bonds of the same elements. Bader's charges are left out where their basins are in doubt. Löwdin's depend on the projection, and show only trends.", "added_atoms": [{"atoms": "2 Cl, bonded to 1 Si", "height_over_those_Å": 0.83, "Bader_charge_e": -0.78, "Löwdin_charge_e": -0.23, "Cl–Si": {"length_Å": 2.056, "ICOHP_eV": -7.15, "ICOBI": 0.89}}, {"atoms": "2 H, bonded to 1 Si", "height_over_those_Å": 0.6, "Bader_charge_e": -0.66, "Löwdin_charge_e": -0.06, "H–Si": {"length_Å": 1.471, "ICOHP_eV": -6.25, "ICOBI": 0.91}}], "lowest_and_highest_added_atom_over_the_starting_top_Å": [-1.72, 1.68], "mean_distance_to_the_nearest_like_added_atom_Å": {"Cl": 3.32, "H": 1.74}, "the_surface's_atoms": [{"atoms": "1 lifted Si, bonded to 2 Cl of the added atoms", "rise_Å": 2.34, "Bader_charge_e": [0.67, null], "change_of_Löwdin_charge_e": 0.65, "back_bonds_an_atom": {"before": 3.0, "kept": 0.0, "broken": 3.0, "new": {"Si": 1.0}}}, {"atoms": "2 Si, bonded to 1 H of the added atoms", "rise_Å": -0.03, "Bader_charge_e": [-0.01, null], "change_of_Löwdin_charge_e": 0.11, "back_bonds_an_atom": {"before": 4.0, "kept": 3.0, "broken": 1.0}, "kept_back_bonds": {"to": "Si", "length_Å": [2.348, 2.325], "ICOHP_eV": [-5.55, -5.68], "ICOBI": [0.938, 0.95]}}], "broken_back_bonds_in_the_cell": 3}, "levels_eV": {"about": "The edges are the highest filled and lowest empty levels on the mesh, from the vacuum over the top face. The whole slab's are often states of its untreated back, so the upper half's take only levels with a third or more of their weight above about the starting slab's middle, and can jump by 1 eV or more as a level crosses that share. They are a thin slab's, which may be surface states, and aren't the bulk's ionisation energy or electron affinity.", "edges": {"r²SCAN+rVV10": {"before": {"whole_slab": [-4.92, -3.63], "upper_half": [-4.92, -3.63]}, "after": {"whole_slab": [-5.23, -3.86], "upper_half": [-5.23, -3.86]}}, "HSE06": {"before": {"whole_slab": [-5.15, -3.44], "upper_half": [-5.15, -3.44]}, "after": {"whole_slab": [-5.49, -3.69], "upper_half": [-5.49, -3.69]}}}, "rise_of_the_vacuum_level_over_the_held_atoms'_potential": {"r²SCAN+rVV10": 0.27, "RPBE": 0.27, "rev-vdW-DF2": 0.27, "HSE06": 0.3}}, "other_structures": {"others_that_r²SCAN+rVV10_relaxed_to_within_0.01_to_0.2_eV_a_cell": 0, "some_with_other_sites_or_bonds (which needn't be the next lowest)": [{"r²SCAN+rVV10_energy_above_this_one_eV_a_cell": 0.26, "added_atoms": "2 Cl bonded to 1 Si; 2 H bonded to 1 Si. Broken bonds of the surface's own: 2."}]}, "structure": {"about": "Relaxed in r²SCAN+rVV10, in Cartesian Å, and without its 36 deepest atoms.", "cell": [[11.531, 0.0, 0.0], [-5.766, 9.986, 0.0], [0.0, 0.0, 30.0]], "added": ["Cl 3.58 0.42 13.71", "Cl 0.27 0.41 13.70", "H 6.82 4.95 10.37", "H 7.69 3.45 10.31"], "others": ["H 1.92 2.71 13.32", "Si 1.92 1.30 12.87", "H -1.88 7.76 12.04", "H 5.72 7.75 12.04", "H 3.81 4.46 12.04", "H 0.04 4.46 12.04", "H 1.92 7.76 12.03", "H 9.52 1.12 12.01", "H 5.85 1.12 12.01", "Si -1.89 7.79 10.55", "Si 5.74 7.79 10.55", "Si 3.81 4.44 10.54", "Si 0.04 4.44 10.54", "Si 1.92 1.11 10.54", "Si 1.92 7.77 10.53", "Si 9.60 1.09 10.53", "Si 5.77 1.09 10.53", "H 8.56 4.95 10.38", "Si -3.84 8.87 9.80", "Si -0.01 2.22 9.78", "Si 3.85 2.22 9.78", "Si 3.84 8.88 9.77", "Si 0.00 8.88 9.77", "Si -1.81 5.61 9.76", "Si 5.65 5.62 9.76", "Si 1.92 5.55 9.76", "Si 7.69 2.10 9.71", "Si -3.84 8.88 7.44", "Si 0.00 2.22 7.42", "Si 3.84 2.22 7.42", "Si -1.92 5.55 7.42", "Si 5.77 5.55 7.42", "Si 0.00 8.88 7.42", "Si 3.84 8.88 7.42", "Si 1.92 5.55 7.41", "Si 7.69 2.22 7.38"]}, "beyond_DFT": {"method": "The RPA is exact exchange and the random-phase approximation's correlation on PBEsol's orbitals, in our DFT code, as single points without spin on the r²SCAN+rVV10 structures, and rSE adds renormalised single excitations. The slabs have one shifted k-point, or 2×2 where that needed a large correction, and 10 Å or more of vacuum, and the response a cutoff of 200 eV, with our DFT code's own corrections for the mesh and that cutoff. A 2×2 mesh moved three such energies by at most 2%, and six with large corrections by 1 to 22% (about 0.02 eV at most). 400 eV moved three on Si(100) by about 1%. These values haven't been checked against measurements.", "k_mesh": "2×2", "reaction": "HCl(g) → HCl(surface, split or whole)", "mean_from_the_starting_surface_eV": {"RPA": -0.39, "RPA+rSE": -0.55}}, "run_times": ["r²SCAN+rVV10 relaxation of the starting surface in our DFT code, with other functionals' single points (72 atoms): 305 s on 16 vCPUs (AMD EPYC).", "r²SCAN+rVV10 relaxations of a gas in our DFT code, with other functionals' single points, 4 runs (2 to 4 atoms): 291 to 682 s each on 8 vCPUs (AMD EPYC).", "relaxations with the treatment undone, on the learned potential PET-MAD-S (1.6): 19 s on 16 vCPUs (AMD EPYC).", "r²SCAN+rVV10 relaxations of the surfaces that products leave behind, in our DFT code, with other functionals' single points, 2 runs (70 to 72 atoms): 942 to 1,516 s each on 16 vCPUs (AMD EPYC).", "HSE06 single points in our DFT code, from r²SCAN+rVV10's states (70 atoms): 48 s on one H200.", "a look for atoms to remove, on the learned potential PET-MAD-S (1.6), 2 runs: 21 to 47 s each on 16 vCPUs (AMD EPYC, Intel Xeon).", "basin hopping on the learned potentials PET-MAD-XS and PET-MAD-S (1.6), 3 runs (76 atoms): 666 to 976 s each on 16 vCPUs (AMD EPYC).", "random changes to structures, with no calculation: 4 s on 4 vCPUs (AMD EPYC).", "relaxations with a learned potential, and not DFT, 4 runs (76 atoms): 1 to 12 s each on one shared H100.", "r²SCAN+rVV10 relaxations of a coverage's candidates in our DFT code, with other functionals' single points, 2 runs (76 atoms): 281 to 1,164 s each on 16 vCPUs (AMD EPYC).", "HSE06 single points in our DFT code, from r²SCAN+rVV10's states (76 atoms): 88 s on one H100.", "the RPA on PBEsol's orbitals, in our DFT code, 4 runs (2 to 76 atoms): 12 to 185 s each on one H100.", "the RPA on PBEsol's orbitals, in our DFT code (72 atoms): 31 s on one H200."]}